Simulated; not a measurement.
{"formula": "MoO3", "space_group": "P-1", "property": "band gap under pressure", "method": {"name": "r²SCAN, from cells of slightly less and more volume with the shape and atoms relaxed, at 0 K", "program": "dft", "known_error": "In our tests of r²SCAN on nine mostly stiff crystals without moments, the gap's dE/d ln V was on average 1.0 eV from the measured one and its dE/dP 7 meV per GPa, though a soft crystal's error per GPa can be many times that."}, "notes": ["The remaining notes are on the crystal's structure and ground state.", "The gap in r²SCAN is typically 20 to 30% too narrow, by our tests."], "structure": {"cell": {"a": 7.243, "b": 7.555, "c": 7.821, "alpha": 88.72, "beta": 88.91, "gamma": 88.82}, "sites": [["Mo", "2i", 0.2589, 0.0384, 0.288], ["Mo", "2i", 0.2493, 0.5331, 0.7085], ["Mo", "2i", 0.2508, 0.5419, 0.2129], ["Mo", "2i", 0.241, 0.0296, 0.7925], ["O", "2i", 0.0009, 0.9649, 0.7881], ["O", "2i", 0.0023, 0.4635, 0.2842], ["O", "2i", 0.2072, 0.0506, 0.5031], ["O", "2i", 0.2109, 0.5518, 0.9967], ["O", "2i", 0.2141, 0.2599, 0.7871], ["O", "2i", 0.2102, 0.7604, 0.2763], ["O", "2i", 0.2872, 0.2598, 0.224], ["O", "2i", 0.2891, 0.7605, 0.7133], ["O", "2i", 0.2889, 0.4838, 0.4968], ["O", "2i", 0.2917, 0.9825, 0.0032], ["O", "2i", 0.4975, 0.4634, 0.7884], ["O", "2i", 0.4993, 0.9641, 0.2924]], "relaxed_in": "r²SCAN", "starting_structure": "a guess, made by putting other elements into another crystal's structure, and relaxing or resizing it with learned potentials"}, "values": {"gap_slope_with_pressure_meV_per_GPa": 112, "gap_slope_with_log_volume_eV": -3.16, "least_direct_gap_slope_with_log_volume_eV": -3.16, "hydrostatic_bulk_modulus_GPa": 28.1}, "ground_state": {"method": "r²SCAN", "program": "dft", "energy_above_hull_meV_per_atom": 0, "band_gap_eV": 2.03, "magnetic_order": "none"}, "notes_on_the_results": {"notes": ["With 2% less and more volume (steps of 0.02 in ln V), and the shape and atoms relaxed, the pressure changes by +0.60 and −0.52 GPa, which is a bulk modulus of 28.1 GPa. Each 1% of volume changes a by 0.15%, b by 0.43% and c by 0.40%, and the angles too.", "The r²SCAN gap changes by +64 meV when squeezed and by −63 meV when stretched, so dE/d ln V is −3.16 eV and dE/dP is 112.4 meV per GPa.", "The gap stays direct, so the least direct gap has nearly the same slope."]}, "run_times": {"this_property": ["r²SCAN relaxation in a fixed cell, 11 runs (32 atoms, 96 k-points): from 34 s (4 steps) to 81 s (7 steps) on 16 vCPUs (AMD EPYC), summing to 9.7 min.", "r²SCAN single point with band energies, 3 runs (32 atoms, 24 k-points, bands at 44 k-points): 12 to 17 s each on 16 vCPUs (AMD EPYC), summing to 44 s.", "Together these used 2.8 vCPU-hours."]}}